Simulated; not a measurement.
{"formula": "BaCu2Zn", "space_group": "R-3m", "property": "optical response and colour of a metal", "method": {"name": "r²SCAN", "program": "dft", "known_error": "In our tests on 21 metals, its reflectance near 633 nm missed the measured one by 4 percentage points in the median, but by 19 to 28 in copper, TiN and AuAl₂, and in an earlier test by 38 in VN."}, "notes": ["The spectrum is that of independent particles, without local fields or spin–orbit coupling. The free electrons' damping isn't calculated, but taken as 0.1 eV. The transitions between bands are smeared by 0.1 eV, and their lifetimes, which would smooth peaks and dips, are left out.", "A reflectance is a flat surface's at normal incidence, and the colour is that of its mirror reflection in daylight. They and ε are means over polarisations. The film is free-standing and has that mean ε, and the sunlight is AM1.5G. The sphere is far smaller than the wavelength, and a value for a range is a mean over photon energy.", "r²SCAN puts the filled d bands of Cu too high, so any transitions from them begin too low, in a true metal by some tenths of an eV.", "The lowest plasmon is taken as the first energy at which ε₁ rises through zero with an ε₂ under 2, or under 5 if that zero is sharp. The strongest peak of energy loss can lie far higher."], "values": {"unscreened_plasma_energy_of_free_electrons_eV": 5.14, "least_unscreened_plasma_energy_over_polarisations_eV": 3.19, "polarisation_of_plasmon_and_onset": "across c", "lowest_plasmon_eV": 7.66, "interband_onset_eV": null, "reflectance_percent": {"450 nm": 54, "550 nm": 61, "633 nm": 65, "650 nm": 64}, "permittivity_at_633_nm": {"ε1": -8.9, "ε2": 11}, "interband_ε2": {"0.5 eV": 50, "0.75 eV": 38, "1 eV": 23, "1.25 eV": 17, "1.5 eV": 12, "2 eV": 10, "3 eV": 4.6, "5 eV": 3.2}, "plasmonic_quality_−ε1/ε2_at_633_nm": 0.8, "colour_CIELAB": {"L*": 82, "a*": 2, "b*": 6, "C*": 7}, "sunlight_absorbed_by_an_opaque_piece_percent": 36, "daylight_through_a_10_nm_film_percent": 43, "width_of_hyperbolic_range_eV": 0.0, "absorption_of_a_small_sphere_in_water_um2_per_um3": {"400 to 700 nm": 31, "700 to 1350 nm": 6.1}, "mean_interband_ε2_from_800_to_2500_nm": 27}, "structure": {"cell": {"a": 4.306, "c": 16.663}, "sites": [["Ba", "3a", 0, 0, 0], ["Cu", "6c", 0, 0, 0.1859], ["Zn", "3b", 0, 0, 0.5]], "relaxed_in": "r²SCAN", "starting_structure": "a calculated one from the Alexandria database"}, "ground_state": {"method": "r²SCAN", "program": "dft", "energy_above_hull_meV_per_atom": 0, "magnetic_order": "none"}, "notes_on_the_results": {"notes": ["The free electrons' plasma energy is 5.14 eV (5.9 across c and 3.2 along c). The plasmon is given for light polarised across c, where the crystal conducts best. With the transitions between bands, the lowest plasmon lies at 7.66 eV, where that polarisation's ε₁ rises through zero and ε₂, with the free electrons' part, is 1.8. By axis, the lowest plasmons are: 7.66 eV across c and none under 8 eV (a zero at 1.39 eV is too damped) along c.", "Up to 8 eV, the mean ε₂ of the transitions between bands has local peaks of 54 at 0.6 eV and 6.7 at 3.9 eV. For light polarised across c, the ε₂ of the transitions between bands is already over 1 at 0.3 eV, the lowest energy that is looked at, so no onset is given. A clear window, in which it stays under 1 just above the plasmon, is looked for only where the plasmon lies under 5 eV.", "At 633 nm, by axis, ε is −13 + 10i across c and −0.40 + 12i along c. Depending on the polarisation, it reflects 74% across c and 47% along c, a contrast of 27 points.", "Between 0.5 and 5 eV, a small sphere of it in water absorbs with its most prominent peak at 3.13 eV, where its cross-section for each volume is 68 μm² per μm³ and ε is −3.2 + 3.7i for the polarisation that absorbs most. By 5 eV that cross-section has risen further, to 151. The sphere's plasmon needs ε₁ near −3.5 and a small ε₂.", "From 2.31 eV to 3.89 eV, ε₁ is negative for one polarisation and positive for another, and that is the widest of several such stretches. But to count as hyperbolic it has to be larger in size than ε₂ in both, and no such range is 0.05 eV wide. Within that stretch it comes nearest at 3.28 eV, where ε is −2.3 + 3.8i across c and 3.4 + 7.2i along c."]}, "run_times": {"this_property": ["r²SCAN single point with independent-particle optics (4 atoms, 700 k-points, 175-point k-mesh for the optics, 62 bands, k·p interpolation between the k-points): 38 s on 4 vCPUs (AMD EPYC)."]}}